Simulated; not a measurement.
{"formula": "NdCrOS2", "space_group": "C2/m", "property": "orbital make-up of the electronic states", "method": {"name": "r²SCAN, with Löwdin's projections of the states", "program": "our DFT code", "known_error": "In our tests on 61 crystals, our DFT code and VASP agreed within 0.05 eV on a centre and 1 point on a share nine times in ten, but another choice of orbitals often changes a share by 10 to 60% of itself, and typically moves a centre by 0.1 eV, or by 0.3 for an early metal's d and 0.7 for a metal's p."}, "notes": ["Our DFT code projects the states on free atoms' orbitals, made orthogonal by Löwdin's method, and our own script averages over energy, so counts and shares are approximate.", "A shell's centre is the mean energy of the middle 80% of its filled states, over all its element's atoms, and its marks are the means around their 10% and 90% points. Its count includes its share of the bonds, so a formally empty shell has one too.", "What a shell has below the lowest energy that is counted, as in the 2s bands of N, O and F, is left out, so its count can be short.", "Energies are from the valence-band top, and states are counted down to −12 eV. A shell may have gaps between its marks, so its centre is a mean and needn't be a level. Weight in a distant band can pull a mark far out, and the centre too.", "The shares of the highest filled and the lowest empty state are means over any states that are degenerate with them. Those within 0.3 eV can differ, since a flatter band nearby can outweigh that state.", "The rest of the states lies in shells that aren't named, such as most elements' outer s, or in no orbital, as between the atoms. Most metals' empty p shells aren't projected on, so their neighbours' counts and shares take in part of that weight.", "The d shell of Nd is wide enough to take in part of the neighbours' states, so its weight in the filled states can be too high.", "The remaining notes are on the crystal's structure and ground state.", "Nd is calculated as trivalent, with its 4f electrons held in the core, so their moment and levels are left out. Its PAW file is pslibrary's, regenerated with an added f projector that was set by agreement with VASP.", "r²SCAN can choose the wrong magnetic order, or give one to a crystal that really has none."], "caution": "The crystal's structure or ground state is in some doubt; see the notes after the results.", "values": {"filled_shells": {"Nd 5d": {"electrons_per_atom": 1.4, "centre_eV": -3.8, "lower_mark_eV": -5.4, "upper_mark_eV": -1.6}, "Cr 3d": {"electrons_per_atom": 4.4, "centre_eV": -2.49, "lower_mark_eV": -4.7, "upper_mark_eV": -1.0}, "O 2p": {"electrons_per_atom": 4.9, "centre_eV": -3.91, "lower_mark_eV": -5.3, "upper_mark_eV": -2.0}, "S 3p": {"electrons_per_atom": 4.7, "centre_eV": -3.1, "lower_mark_eV": -5.1, "upper_mark_eV": -1.2}}, "shares_within_0.3_eV_of_the_valence_band_top_percent": {"S 3p": 88, "Nd 5d": 4, "Cr 3d": 3, "O 2p": 1, "the rest": 4}, "shares_within_0.3_eV_of_the_conduction_band_bottom_percent": {"Cr 3d": 68, "S 3p": 15, "Nd 5d": 4, "O 2p": 1, "the rest": 11}, "shares_of_the_highest_filled_state_percent": {"S 3p": 92, "Nd 5d": 4, "Cr 3d": 1, "O 2p": 1, "the rest": 3}, "shares_of_the_lowest_empty_state_percent": {"Cr 3d": 71, "S 3p": 10, "Nd 5d": 6, "O 2p": 1, "the rest": 12}, "other_spins_edge_below_the_valence_band_top_eV": 0.06, "other_spins_edge_above_the_conduction_band_bottom_eV": 0.42, "top_and_bottom_have_opposite_spins": false}, "structure": {"cell": {"a": 11.519, "b": 3.694, "c": 7.926, "beta": 89.95}, "sites": [["Nd", "4i", 0.2345, 0, 0.707], ["Cr", "2a", 0, 0, 0], ["Cr", "2d", 0, 0.5, 0.5], ["O", "4i", 0.335, 0, 0.4401], ["S", "4i", 0.0438, 0, 0.3018], ["S", "4i", 0.3645, 0, 0.0296]], "relaxed_in": "r²SCAN", "starting_structure": "a measured one from the Crystallography Open Database"}, "ground_state": {"method": "r²SCAN", "program": "our DFT code", "energy_above_hull_meV_per_atom": 0, "magnetic_order_without_4f_moments": "ferromagnetic", "kind_of_order_is_decided_in_this_method": false}, "notes_on_the_results": {"notes": ["The remaining notes are on the crystal's structure and ground state.", "The magnetic order is undecided, since the lowest states are too close to rank with confidence.", "The gap depends on the order: in r²SCAN and on the same k-points, another state, with opposed spins and no net moment, has a gap that is 0.07 eV wider.", "Without a U, the gap in r²SCAN of a compound with moments on an open d shell can be several times too narrow."]}, "run_times": {"this_property": ["Our DFT code, r²SCAN single point with density of states (10 atoms, 256 k-points, 1,792-point k-mesh for the density of states, spin-polarised): 64 s on 16 vCPUs (AMD EPYC)."]}}